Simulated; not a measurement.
{"formula": "AgScSnS3", "space_group": "Cmcm", "property": "relaxed structure and formation energy", "method": {"name": "r²SCAN", "program": "dft", "known_error": "On compounds other than oxides and halides in our tests, it missed measured formation enthalpies by 0.06 eV per atom and volumes by 1.6% on average. Its competing phases and elements may have used any of our builds. Put on one zero, their energies agreed within 0.13 meV per atom in nine of ten, but about one magnetic run in fifty ended in another state."}, "notes": ["A learned potential took the relaxation's first steps, and DFT finished it. No distortion of lower symmetry was looked for, except any that an order of spins or orbitals brings, so the crystal may be unstable against one.", "The values with spin–orbit coupling rest on a further run, with no atom moved. All the others leave it out.", "The hull is built from a list of measured and predicted phases of these elements, in the same method. Most of those were relaxed by a learned potential and then loosely by DFT, which in a few left the potential's cell as it was.", "In our tests the cohesive energies of 22 transition metals missed by 0.4 eV per atom on average, and a compound carries its elements' errors in proportion.", "A label such as S1 counts that element's sites, in the structure's order.", "The formation energy is relative to fcc Ag, hcp Sc (ferromagnetic in r²SCAN, unlike the real metal; the moments lower that metal by about 40 meV per Sc atom), grey Sn and orthorhombic S₈.", "Our list of phases has no other structure of this formula, so none was compared.", "r²SCAN puts Cu's and Ag's filled d levels too high, so such a compound's gap is typically 0.6 to 1.1 eV too narrow, and can close."], "structure": {"cell": {"a": 3.763, "b": 14.116, "c": 10.175}, "sites": [["Ag", "4c", 0, 0.3369, 0.25], ["Sc", "4a", 0, 0, 0], ["Sn", "4c", 0, 0.6721, 0.25], ["S", "4c", 0, 0.0434, 0.25], ["S", "8f", 0, 0.3758, 0.0192]], "relaxed_in": "r²SCAN", "before_relaxation": {"source": "a calculated one from the Open Quantum Materials Database", "space_group": "Cmcm", "cell": {"a": 3.785, "b": 14.166, "c": 10.223}, "sites": [["Ag", "4c", 0, 0.3424, 0.25], ["Sc", "4a", 0, 0, 0], ["Sn", "4c", 0, 0.6751, 0.25], ["S", "4c", 0, 0.0449, 0.25], ["S", "8f", 0, 0.376, 0.0183]]}}, "values": {"formation_energy_eV_per_atom": -1.084, "energy_above_hull_meV_per_atom": 39, "cohesive_energy_eV_per_atom": 4.25, "band_gap_eV": 1.17, "gap_is_direct": false, "least_direct_gap_eV": 1.6, "density_g_per_cm3": 4.52, "volume_Å3_per_atom": 22.52, "magnetic_order": "none", "formation_energy_with_spin_orbit_eV_per_atom": -1.08, "band_gap_with_spin_orbit_eV": 1.16, "least_direct_gap_with_spin_orbit_eV": 1.55, "dimensions_of_bonding": 3, "is_polar": false, "nearest_neighbours_Å": {"Ag–S": 2.41, "Sc–S": 2.58, "Sn–S": 2.61}, "neighbours": {"Ag": "2 S at 2.41 Å (154° apart) and 2 Sn at 2.99 Å [2 more S at 3.47 Å]", "Sc": "6 S (4 at 2.58 and 2 at 2.62 Å) [ScS₆ octahedron, angles 85 to 95°]", "Sn": "4 S (2 at 2.61 and 2 at 2.82 Å) and 2 Ag at 2.99 Å [SnS₄, all to one side, with angles of 80, 92 and 152°]", "S1": "2 Sn at 2.61 Å and 2 Sc at 2.62 Å", "S2": "1 Ag at 2.41 Å, 2 Sc at 2.58 Å and 1 Sn at 2.82 Å"}, "shortest_distances_of_other_pairs_Å": {"Ag–Ag": 3.76, "Sc–Sc": 3.76, "Sn–Sn": 3.76, "Ag–Sc": 3.91, "Sc–Sn": 3.99}, "lowest_mixture_of_other_formulas": [{"formula": "AgScSnS4", "space_group": "Imma", "share_of_atoms": 0.389, "formation_energy_eV_per_atom": -1.039, "structure_is_from": "Alexandria"}, {"formula": "Sc2S3", "space_group": "Fddd", "share_of_atoms": 0.278, "formation_energy_eV_per_atom": -2.197, "structure_is_from": "the Materials Project"}, {"formula": "SnS", "space_group": "Pnma", "share_of_atoms": 0.222, "formation_energy_eV_per_atom": -0.488, "structure_is_from": "the Materials Project"}, {"formula": "Ag", "share_of_atoms": 0.111}], "energy_above_that_mixture_meV_per_atom": 39}, "notes_on_the_results": {"notes": ["Through its 6 S, Sc shares edges with 2 Sc and 4 Sn, and corners with 2 Sc (Sc–S–Sc 153°). Through its 4 S, Sn shares edges with 4 Sc, and corners with 2 Sn (Sn–S–Sn 92°). That count leaves out Ag.", "No moments survive from a start with parallel spins.", "The band gap is indirect, from Γ to the zone-boundary point k = (0.5, 0.5, 0.5). The least direct gap lies at a point near k = (0.37, 1, 0.38). Here k is in the reciprocal axes of the conventional cell."]}, "run_times": {"relaxation_and_ground_state": ["The learned potential PET-MAD, first guess at the structure, which DFT may not use (12 atoms): 14 s on 4 vCPUs (Intel Xeon).", "r²SCAN single point, 3 runs (12 atoms): from 6 s (24 k-points) to 18 s (144 k-points) on 4 vCPUs (AMD EPYC), summing to 37 s.", "r²SCAN relaxation (12 atoms, 48 k-points, 5 steps): 12 s on 4 vCPUs (AMD EPYC).", "r²SCAN single point with band energies (12 atoms, 48 k-points, bands at 67 k-points): 10 s on 16 vCPUs (AMD EPYC).", "r²SCAN single point with band energies, 3 runs (12 atoms, 48 k-points): from 14 s (bands at 30 k-points) to 17 s (bands at 45 k-points) on 4 vCPUs (AMD EPYC), summing to 47 s.", "r²SCAN+SOC single point with band energies (12 atoms, 24 k-points, bands at 12 k-points): 10 s on 16 vCPUs (AMD EPYC).", "Together these used 13 vCPU-minutes."]}}